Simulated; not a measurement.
{"formula": "BaPm2PdO5", "space_group": "P4/mbm", "property": "band gap", "method": {"name": "HSE06, without phonons or spin–orbit coupling", "program": "our DFT code", "known_error": "We have no test on such crystals, and in our tests on nine compounds of Pd, Pt or Ir without moments, none an oxide, fluoride or chloride, HSE06 missed the measured gap by 0.3 eV on average, either way."}, "notes": ["If this gap lies between the filled and the empty d levels of Pd, excitations within that shell can absorb light far below it.", "HSE06's band edges were sought on its k-mesh, at points where the ground state's bands lie at or near their edges, and where its own levels pointed to a narrower gap. So a place that symmetry doesn't fix is usually taken from those bands, and is only rough.", "Real 4f levels can lie within the gap, and absorb light below it.", "Coordinates of k are in the reciprocal axes of the conventional cell.", "The remaining notes are on the crystal's structure and ground state.", "Pm is calculated as trivalent, with its 4f electrons held in the core, so their moment and levels are left out. Its PAW file is pslibrary's, regenerated with an added f projector that was set by agreement with VASP."], "values": {"band_gap_eV": 4.07, "gap_type": "indirect", "valence_top_at": "Z", "conduction_bottom_at": "near k = (0.28, 0.26, 0.5)", "least_direct_gap_eV": 4.15, "least_direct_gap_at": "near k = (0.22, 0.22, 0.42)"}, "structure": {"cell": {"a": 6.711, "c": 5.906}, "sites": [["Ba", "2a", 0, 0, 0], ["Pm", "4h", 0.1726, 0.6726, 0.5], ["Pd", "2d", 0, 0.5, 0], ["O", "2b", 0, 0, 0.5], ["O", "8k", 0.3593, 0.8593, 0.2518]], "relaxed_in": "r²SCAN", "starting_structure": "a guess, made by putting other elements into another crystal's structure, and relaxing or resizing it with learned potentials"}, "ground_state": {"method": "r²SCAN", "program": "our DFT code", "energy_above_hull_meV_per_atom": 0, "band_gap_eV": 2.67, "magnetic_order_without_4f_moments": "none"}, "run_times": {"this_property": ["Our DFT code, HSE06 single point with band energies (18 atoms, 36 k-points, bands at 7 k-points): 1.8 min on 16 vCPUs (AMD EPYC)."]}}